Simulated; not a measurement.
{"formula": "BiNiO3", "space_group": "R3", "property": "relaxed structure and formation energy", "method": {"name": "r²SCAN+U (U = 2.4 eV on Ni)", "program": "dft", "known_error": "On oxides and halides with a U in our tests, it missed measured formation enthalpies by 0.03 eV per atom and volumes by 1% on average. Its competing phases and elements may have used any of our builds. Put on one zero, their energies agreed within 0.13 meV per atom in nine of ten, but about one magnetic run in fifty ended in another state."}, "notes": ["A learned potential took the relaxation's first steps, and DFT finished it. No distortion of lower symmetry was looked for, except any that an order of spins or orbitals brings, so the crystal may be unstable against one.", "The values with spin–orbit coupling rest on a further run, with no atom moved and the spins started along c. All the others leave it out. In our tests on four compounds of Pb, formation energies lay 0.12 eV per atom below measured enthalpies on average without the coupling, and 0.03 below with it.", "The hull is built from a list of measured and predicted phases of these elements, in the same method. Most of those were relaxed by a learned potential and then loosely by DFT, which in a few left the potential's cell as it was.", "The energies of the metals with a U, and of O₂, F₂ and Cl₂, each have a shift that is fitted to measured formation enthalpies.", "A label such as Bi1 counts that element's sites, in the structure's order.", "The formation energy is relative to rhombohedral Bi, Ni's fitted energy and O₂'s fitted energy.", "The relaxed crystal is itself among the listed phases, one from the Materials Project.", "In our tests on oxides of divalent Mn or Ni, the gap in r²SCAN with a U was mostly too narrow, by up to 1.8 eV.", "r²SCAN+U can choose the wrong magnetic order, or give one to a crystal that really has none."], "values": {"formation_energy_eV_per_atom": -1.176, "energy_above_hull_meV_per_atom": 37, "band_gap_eV": 0.92, "gap_is_direct": false, "least_direct_gap_eV": 1.2, "density_g_per_cm3": 8.52, "volume_Å3_per_atom": 12.31, "magnetic_order": "ferrimagnetic", "kind_of_order_is_decided_in_this_method": true, "net_moment_μB_per_formula_unit": 0.0, "formation_energy_with_spin_orbit_eV_per_atom": -1.08, "band_gap_with_spin_orbit_eV": 0.9, "dimensions_of_bonding": 3, "is_polar": true, "nearest_neighbours_Å": {"Ni–O": 2.03, "Bi–O": 2.13}, "neighbours": {"Bi1": "6 O (3 at 2.13 and 3 at 2.16 Å) [BiO₆ octahedron, angles 77 to 106°]", "Bi2": "6 O (3 at 2.29 and 3 at 2.44 Å) [BiO₆ octahedron, angles 73 to 111°]", "Ni1": "6 O (3 at 2.08 and 3 at 2.13 Å) [NiO₆ octahedron, angles 79 to 98°]", "Ni2": "6 O (3 at 2.03 and 3 at 2.15 Å) [NiO₆ octahedron, angles 83 to 98°]", "O1": "2 Ni at 2.08 and 2.15 Å and 2 Bi at 2.13 and 2.44 Å", "O2": "2 Ni at 2.03 and 2.13 Å and 2 Bi at 2.16 and 2.29 Å"}, "shortest_distances_of_other_pairs_Å": {"Bi–Ni": 2.96, "Bi–Bi": 3.84, "Ni–Ni": 3.92}, "lowest_mixture_of_other_formulas": [{"formula": "Ni7O8", "space_group": "Fm-3m", "share_of_atoms": 0.429, "formation_energy_eV_per_atom": -1.166, "structure_is_from": "our own calculations"}, {"formula": "Bi4O7", "space_group": "P-1", "share_of_atoms": 0.314, "formation_energy_eV_per_atom": -1.291, "structure_is_from": "the Materials Project"}, {"formula": "BiO2", "space_group": "C2/c", "share_of_atoms": 0.257, "formation_energy_eV_per_atom": -1.199, "structure_is_from": "the Materials Project"}], "energy_above_that_mixture_meV_per_atom": 37}, "measured": ["Measured on BiNiO3 (triclinic distorted perovskite, P-1): band gap 1.1 eV (powder, soft X-ray emission and absorption)."], "structure": {"cell": {"a": 5.439, "c": 14.417}, "sites": [["Bi", "3a", 0, 0, 0], ["Bi", "3a", 0, 0, 0.4866], ["Ni", "3a", 0, 0, 0.205], ["Ni", "3a", 0, 0, 0.7015], ["O", "9b", 0.0343, 0.6861, 0.2758], ["O", "9b", 0.0787, 0.356, 0.7708]], "relaxed_in": "r²SCAN+U (U = 2.4 eV on Ni)", "before_relaxation": {"source": "a calculated one from the Alexandria database", "space_group": "R3", "cell": {"a": 5.504, "c": 14.655}, "sites": [["Bi", "3a", 0, 0, 0], ["Bi", "3a", 0, 0, 0.4883], ["Ni", "3a", 0, 0, 0.2053], ["Ni", "3a", 0, 0, 0.702], ["O", "9b", 0.0345, 0.6843, 0.2739], ["O", "9b", 0.0742, 0.3563, 0.7696]]}}, "notes_on_the_results": {"notes": ["Through its 6 O, each Bi shares a face with 1 Ni, edges with 3 Ni, and corners with 6 Bi (Bi–O–Bi 119 to 126°) and 3 Ni. Through its 6 O, each Ni shares a face with 1 Bi, edges with 3 Bi, and corners with 3 Bi and 6 Ni (Ni–O–Ni 137 to 147°).", "Another structure of this formula, one from the Materials Project in space group P2_1/m, lies 4 meV per atom below the crystal, which counts as a tie, and its volume is about 6% smaller.", "Its opposed Ni moments are equal, as in an antiferromagnet, and it counts as ferrimagnetic only because no symmetry relates their sites.", "Occupations of the d shells' natural orbitals, out of 1 for each spin, with U = 2.4 eV on Ni: Ni1, majority 1.00 × 3, 0.99 × 2 and minority 0.99 × 3, 0.15 × 2; Ni2, majority 1.00 × 2, 0.99 × 3 and minority 0.99 × 3, 0.16 × 2.", "The band gap is indirect, from a point near k = (0.27, −0.18, 1.48) to Γ. Both edges of the gap belong to the spin of the negative moments. The least direct gap within one spin lies at a point near k = (0.13, −0.1, 1.47). Here k is in the reciprocal axes of the conventional cell."]}, "run_times": {"relaxation_and_ground_state": ["The learned potential PET-OMat, first guess at the structure, which DFT may not use (10 atoms): 8 s on 4 vCPUs (Intel Xeon).", "r²SCAN+U single point, 8 runs: from 8 s (10 atoms, 98 k-points, light settings) to 16 s (20 atoms, 49 k-points, spin-polarised, light settings) on 4 vCPUs (AMD EPYC), summing to 84 s.", "r²SCAN+U single point, 6 runs (spin-polarised): from 8 s (20 atoms, 54 k-points, light settings) to 12 s (20 atoms, 64 k-points, light settings) on 16 vCPUs (AMD EPYC), summing to 57 s.", "r²SCAN+U relaxation, 3 runs (10 atoms, spin-polarised): from 8 s (162 k-points, 2 steps) to 15 s (162 k-points, 8 steps) on 16 vCPUs (AMD EPYC), summing to 34 s.", "r²SCAN+U single point with band energies, 3 runs (10 atoms, 7×7×7 k-mesh, spin-polarised): from 8 s (bands at 15 k-points) to 15 s (bands at 173 k-points) on 16 vCPUs (AMD EPYC), summing to 35 s.", "r²SCAN+U single point with band energies (10 atoms, 100 k-points, bands at 16 k-points, spin-polarised): 15 s on 4 vCPUs (AMD EPYC).", "r²SCAN+U+SOC single point with band energies (10 atoms, 100 k-points, bands at 16 k-points): 45 s on 16 vCPUs (AMD EPYC).", "Together these used 53 vCPU-minutes."]}}